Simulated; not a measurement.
{"formula": "CaCdSn2Se4", "space_group": "P2/m", "property": "doping limits", "method": {"name": "r²SCAN+rVV10 supercells of the charged native defects, at one k-point, corrected for their size, and set against HSE06's band edges", "program": "VASP 6.6.1, with our DFT code for the band edges and the permittivity, and pydefect 0.10.1 for the correction", "known_error": "Where two crystals' limits differed by 0.75 eV or more, the one with the lower value had reached the higher measured carrier density in 26 of 26 p-type pairs, mostly against three oxides, and 36 of 47 n-type ones, and in wide gaps the limits can be too hopeful by 0.7 eV or more."}, "notes": ["A limit is the Fermi level at which the first of these native defects costs nothing, and says nothing of whether a dopant dissolves or is shallow.", "The values leave out spin–orbit coupling."], "caution": "The crystal's structure or ground state is in some doubt; see the notes after the results.", "structure": {"cell": {"a": 7.232, "b": 4.174, "c": 7.271, "beta": 109.65}, "sites": [["Ca", "1a", 0, 0, 0], ["Cd", "1e", 0.5, 0.5, 0], ["Sn", "1f", 0, 0.5, 0.5], ["Sn", "1g", 0.5, 0, 0.5], ["Se", "2m", 0.2599, 0, 0.764], ["Se", "2n", 0.2494, 0.5, 0.2411]], "relaxed_in": "r²SCAN+rVV10", "starting_structure": "a calculated one from the Alexandria database"}, "values": {"host_band_gap_eV": 0.27, "p_type_limit_above_valence_band_eV": -0.37, "n_type_limit_below_conduction_band_eV": 0.1, "growth_for_these_limits": "the best for each doping"}, "ground_state": {"method": "r²SCAN+rVV10", "program": "our DFT code", "energy_above_hull_meV_per_atom": 81, "magnetic_order": "none"}, "notes_on_the_results": {"notes": ["The limits are from vacancies of Ca, Cd, Sn and Se; interstitial Ca, Cd, Sn and Se; the antisites Se on Ca, Se on Cd, Se on Sn, Ca on Se, Cd on Se, Sn on Ca, Sn on Cd and Sn on Se. Net charges are in brackets, with any spin. With its electrons paired, each is taken at its usual charges, or, if it has none, at growing charges of both signs, up to one that is too great for it, and beyond 4 only as far as its ions' full charges lead. Unpaired electrons are tried where one of those states has a level for them. A listed state needn't be the defect's stable one anywhere in the gap, and at a high charge may include carriers that the host traps beside it. The supercell has 48 atoms, and its images lie 11.0 Å apart. There, at one mean-value k-point, away from Γ, VASP relaxed 98 defect structures with PBEsol, and then, with r²SCAN+rVV10, each defect's best at each charge that it held. A relaxation stops, often at its first step in the second functional, once it is predicted to gain under 4 meV more in the first or 8 meV in the second, and that gain is counted. One that runs out of steps may have up to 50 meV left. The size correction (after Kumagai and Oba) uses a static permittivity of 91 to 124 by axis, from our DFT code's perturbation theory with r²SCAN. That functional gives this crystal next to no gap, so the permittivity is a rough one, from a coarse k-mesh that avoids the points of high symmetry, and with the response to a field in HSE06.", "Aligned by the mean electrostatic potential, HSE06's valence-band top lies 0.16 eV below r²SCAN+rVV10's, and its conduction-band bottom 0.14 eV above r²SCAN+rVV10's, whose bands overlap by 0.03 eV with the supercell's settings. Since its bands meet or nearly do, r²SCAN+rVV10's edges needn't be the same states as HSE06's, so whatever rests on them is rough. The chemical potentials are bounded by the crystal's competing phases, calculated in our DFT code with r²SCAN+rVV10 at 0 K. Any lower form of its own formula is ignored. These energies put the crystal 81 meV per atom above its competing phases of other formulas, so it is taken as level with them, which narrows the chemical potentials' range or fixes them. No growth is in equilibrium with so unstable a crystal. Its own atoms' chemical potentials are on average 0.08 eV higher than those that are used, and one element's may be many times that, which could shift a limit either way.", "p-type limit: −0.37 eV, counted from the valence-band top into the gap, and so inside the band. Only with the Fermi level there would Sn on Ca (2+) cost nothing. This is with chemical potentials, counted from the elements at 0 K, of −4.30 eV for Ca, −1.08 eV for Cd, −0.58 eV for Sn and −0.37 eV for Se, in equilibrium with solid CaSe from the Materials Project, solid CdSe from the Materials Project, solid SnSe from the Materials Project and solid SnSe₂ from the Materials Project.", "In that growth, with the Fermi level at the valence-band top, the formation energies, in the order in which the donors would pin it, are 0.74 eV for Sn on Ca (2+), 1.20 eV for Sn on Ca (3+, spin 1/2), 0.93 eV for Sn on Cd (2+), 0.62 eV for Sn on Ca (+, spin 1/2), 1.43 eV for Se on Cd (2+), 1.48 eV for the Se vacancy (2+), 1.62 eV for Se on Ca (2+), 3.42 eV for interstitial Sn (4+), 3.56 eV for Cd on Se (4+), 3.10 eV for Cd on Se (3+, spin 1/2), 4.28 eV for Ca on Se (4+), 2.29 eV for interstitial Cd (2+), 2.37 eV for interstitial Sn (2+), 2.49 eV for Se on Sn (2+), 2.64 eV for Cd on Se (2+), 2.89 eV for interstitial Ca (2+), 4.67 eV for Ca on Se (3+, spin 1/2), 1.89 eV for Se on Ca (+, spin 1/2), 2.04 eV for the Se vacancy (+, spin 1/2), 2.04 eV for Se on Sn (+, spin 1/2), 4.57 eV for Ca on Se (2+), 2.82 eV for interstitial Sn (+, spin 1/2), 3.00 eV for interstitial Cd (+, spin 1/2), 3.00 eV for Cd on Se (+, spin 1/2), 3.54 eV for interstitial Ca (+, spin 1/2) and 5.67 eV for Ca on Se (+, spin 1/2). Where a defect costs more at a greater charge, by these energies it never takes that charge with the Fermi level in the gap. Sn on Ca (2+) has 6 Se at 2.75 to 2.90 Å, where Ca had 6 Se at 2.93 Å.", "n-type limit: 0.10 eV, counted from the conduction-band bottom into the gap. With the Fermi level there, the Sn vacancy (2−) costs nothing. This gap is too narrow, beside the method's error, to tell whether n-type doping is hindered. This is with chemical potentials, counted from the elements at 0 K, of −3.72 eV for Ca, −0.50 eV for Cd, 0.00 eV for Sn and −0.96 eV for Se, in equilibrium with elemental Sn, solid CaSe from the Materials Project, solid CdSe from the Materials Project and solid SnSe from the Materials Project.", "In that growth, with the Fermi level at the conduction-band bottom, the formation energies, in the order in which the acceptors would pin it, are −0.20 eV for the Sn vacancy (2−), 0.00 eV for the Cd vacancy (2−), 0.27 eV for the Ca vacancy (2−), 1.31 eV for the Ca vacancy (3−, spin 1/2), 2.28 eV for Se on Ca (4−), 1.85 eV for the Se vacancy (3−, spin 1/2), 2.57 eV for Se on Ca (3−, spin 1/2), 1.75 eV for Sn on Se (2−), 1.92 eV for the Se vacancy (2−, spin 1), 1.94 eV for Se on Ca (2−), 4.11 eV for Cd on Se (4−), 3.86 eV for Cd on Se (3−, spin 1/2), 3.02 eV for interstitial Se (2−), 3.36 eV for Cd on Se (2−), 6.81 eV for Ca on Se (4−), 2.00 eV for Sn on Se (−, spin 1/2), 6.10 eV for Ca on Se (3−, spin 1/2), 2.04 eV for the Se vacancy (−, spin 1/2), 4.89 eV for Ca on Se (2−), 2.75 eV for Cd on Se (−, spin 1/2), 2.89 eV for interstitial Se (−, spin 1/2) and 4.94 eV for Ca on Se (−, spin 1/2). Where a defect costs more at a greater charge, by these energies it never takes that charge with the Fermi level in the gap. For a lower form of Ca on Se (2−) and a lower form of Ca on Se (4−) there is only a rough estimate from PBEsol, by which each would pin the Fermi level later. Around the Sn vacancy (2−), its 6 nearest Se (at first 3.02 Å away) move about 0.1 Å outwards.", "Interstitial Sn (3+), Se on Ca (4+), Se on Ca (3+), Se on Cd (4+), Se on Cd (+), Se on Cd (3+) and Sn on Cd (+) are left out, since each doesn't hold that charge here, and takes electrons from the valence band or from distant atoms. Whether a defect holds a charge was tested only in PBEsol or r²SCAN, so a state that is left out might be held with the Fermi level between r²SCAN's band edge and HSE06's. The p-type limit lies beyond r²SCAN's own band edge, so such a state could pin the Fermi level sooner. A hole or an electron in a wide orbital that is made of a band's own states is taken to move with that band's edge from r²SCAN to HSE06. The formation energies above include that change, which is 0.16 eV for Se on Ca (+, spin 1/2), 0.31 eV for Se on Sn (2+), 0.16 eV for Se on Sn (+, spin 1/2), 0.14 eV for Ca on Se (+, spin 1/2), 0.31 eV for Cd on Se (4+), 0.16 eV for Cd on Se (3+, spin 1/2), 0.31 eV for Sn on Ca (2+), 0.47 eV for Sn on Ca (3+, spin 1/2), 0.16 eV for Sn on Ca (+, spin 1/2), 0.31 eV for Sn on Cd (2+), 0.14 eV for the Ca vacancy (3−, spin 1/2), 0.16 eV for Se on Ca (3−, spin 1/2) and 0.16 eV for Sn on Se (−, spin 1/2).", "The remaining notes are on the crystal's structure and ground state.", "The ground state's bands, in r²SCAN+rVV10, touch or overlap only slightly, and that functional can close a real gap."]}, "run_times": {"this_property": ["Our DFT code, r²SCAN single point, 2 runs (8 atoms): 12 s (48 k-points) and 30 s (200 k-points) on 4 vCPUs (Intel Xeon).", "Our DFT code, r²SCAN single point with band energies, 2 runs (8 atoms, 120 k-points): 12 s (bands at 193 k-points) and 49 s (bands at 951 k-points) on 16 vCPUs.", "Our DFT code, r²SCAN single point with band energies, 2 runs (8 atoms): 22 s (120 k-points, bands at 10 k-points) and 24 s (96 k-points, bands at 4 k-points) on 4 vCPUs (Intel Xeon).", "Our DFT code, HSE06 single point with band energies, 2 runs (8 atoms, 80 k-points): 1.9 min (bands at 2 k-points) and 3.8 min (bands at 5 k-points) on 16 vCPUs.", "Our DFT code, r²SCAN DFPT permittivity and Born charges with their ground state (8 atoms, 48 k-points): 2.9 min on 16 vCPUs (Intel Xeon).", "Our DFT code, HSE06 DFPT permittivity and Born charges with their ground state (8 atoms, 48 k-points): 14 min on 32 vCPUs (Intel Xeon).", "Our DFT code, r²SCAN DFPT Γ-point phonons with their ground state (8 atoms, 48 k-points): 8.3 min on 16 vCPUs (Intel Xeon).", "pydefect, finite-size charge corrections, 149 runs: 1 to 4 s each on 4 vCPUs, summing to 6.8 min.", "Its runs, timed or not, include those on the perfect crystal, and any on an element, but not those behind its hull of competing phases."]}}